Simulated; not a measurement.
{"formula": "Sr3Ga3TaSi2O14", "space_group": "P321", "property": "surface energy and band edges", "of": {"face": "(1 0 -1 1)", "terminations": ["O, with SrO at 0.33 Å beneath it as cut", "O, with Ga at 0.33 Å beneath it as cut"]}, "method": {"name": "r²SCAN on a slab, with HSE06 for the band edges that are marked so", "program": "dft", "known_error": "We haven't tested such a face's values against measurement."}, "notes": ["The cut parts a slightly buckled plane of atoms, and a face that ends in the whole plane can have very different values.", "The cut breaks 8.2 Sr–O (2.51 to 2.92 Å), 4.1 Ga–O (1.83 to 1.86 Å), 1.4 Si–O (1.60 Å) and 1.4 Ta–O (1.98 Å) bonds per nm², for the two new faces together.", "The slab's two sides differ, so its energy and stress are their means, and any pair of numbers is in the order of the terminations.", "The slab is bare and stoichiometric. A learned potential (PET-OMat) chose its cut and starting positions, from which r²SCAN relaxed it, with its middle held. A reconstruction may have been missed.", "The values leave out spin–orbit coupling.", "The remaining notes are on the crystal's structure and ground state.", "In a wide-gap oxide of Ti, V, Nb, Ta, Mo or W, the gap in r²SCAN is typically 0 to 15% below the measured edge of absorption, by our tests."], "caution": "Some of these results are doubtful; see the notes after them.", "structure": {"cell": {"a": 8.306, "c": 5.079}, "sites": [["Sr", "3e", 0.4282, 0, 0], ["Ga", "3f", 0.7457, 0, 0.5], ["Ta", "1a", 0, 0, 0], ["Si", "2d", "1/3", "2/3", 0.5357], ["O", "2d", "1/3", "2/3", 0.2214], ["O", "6g", 0.0949, 0.2218, 0.2311], ["O", "6g", 0.167, 0.6927, 0.6692]], "relaxed_in": "r²SCAN", "starting_structure": "a measured one from the Crystallography Open Database", "slab": {"atoms": 115, "thickness_A": 20.7, "surface_cell": {"a": 8.31, "b": 9.74, "gamma": 64.8}}}, "values": {"mean_surface_energy_J_per_m2": 1.57, "ionisation_energy_eV": null, "electron_affinity_eV": null, "mean_tensile_surface_stress_averaged_over_directions_N_per_m": 0.0, "outer_atoms_move_out_from_slab_middle_A": [{"O": -0.19}, {"O": -0.12}]}, "ground_state": {"method": "r²SCAN", "program": "dft", "energy_above_hull_meV_per_atom": 0, "magnetic_order": "none"}, "notes_on_the_results": {"notes": ["Once relaxed, the slab seems to have an electric field inside, which tilts its levels from one face to the other. So its levels are unreliable, and aren't given as values.", "Relaxing forms new Ga–O bonds of 1.92 Å in place of severed ones.", "The slab has a gap of at most 0.3 eV, because its faces have states of their own or charge passes between them. Moments or a larger reconstruction could widen the gap and lower the energy.", "Another cut of this face, which the learned potential puts about as low or lower, wasn't calculated to the end or failed a check."]}, "run_times": {"this_property": ["The learned potential PET-OMat, first guess at the structure, which DFT may not use (23 atoms): 11 s on 4 vCPUs (AMD EPYC).", "The learned potential PET-OMat, screening and relaxations of candidate slabs, 4 runs (at most 128 atoms): from 1.7 min (1 face) to 14 min (12 faces) on 16 vCPUs, summing to 20 min.", "r²SCAN relaxation in a fixed cell (46 atoms, 8 k-points, cell with vacuum, 7 steps): 24 s on 16 vCPUs (AMD EPYC).", "r²SCAN single point, 3 runs: from 34 s (23 atoms, 48 k-points) to 3.9 min (23 atoms, 704 k-points) on 4 vCPUs (Intel Xeon 6975P-C), summing to 5.7 min.", "r²SCAN relaxation in a fixed cell, 7 runs (cell with vacuum): from 26 s (69 atoms, 4 k-points, 7 steps) to 10 min (115 atoms, 20 k-points, 6 steps) on 16 vCPUs, summing to 21 min.", "r²SCAN single point, 19 runs: from 22 s (69 atoms, 9 k-points, cell with vacuum) to 12 min (115 atoms, 42 k-points, cell with vacuum) on 16 vCPUs, summing to 86 min.", "r²SCAN single point, 4 runs: from 10 s (23 atoms, 48 k-points) to 48 s (23 atoms, 54 k-points) on 4 vCPUs, summing to 1.7 min.", "r²SCAN single point with band energies, 2 runs (cell with vacuum): 68 s (69 atoms, 12 k-points, bands at 22 k-points) and 13 min (115 atoms, 42 k-points, bands at 17 k-points) on 16 vCPUs (Intel Xeon).", "r²SCAN single point with band energies (23 atoms, 36 k-points, bands at 1 k-point): 25 s on 4 vCPUs (Intel Xeon).", "HSE06 single point with band energies (23 atoms, 36 k-points, bands at 4 k-points): 82 s on 16 vCPUs (Intel Xeon).", "HSE06 single point, 3 runs (cell with vacuum): from 2.0 min (46 atoms, 6 k-points) to 8.3 min (69 atoms, 8 k-points) on 16 vCPUs (Intel Xeon), summing to 17 min.", "Together these used 43 vCPU-hours.", "These runs were for 6 cuts of its faces together."]}}